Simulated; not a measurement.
{"formula": "BaGaON", "space_group": "Pca2_1", "property": "dielectric response", "method": {"name": "r²SCAN perturbation theory, at 0 K", "program": "dft", "known_error": "In our tests against measurements, in r²SCAN, electronic permittivities of main-group and closed-shell compounds were typically 4% too high (65 crystals), and static ones from 20 to 40 were 16% off (20, mostly measured at room temperature)."}, "notes": ["The indices and the reflectance, at normal incidence, hold well below the gap and above the vibrations, and the polarisability is by Clausius and Mossotti's relation. A single permittivity is a mean over directions, and the single index and the reflectance follow from the mean electronic permittivity. The principal indices are listed lowest first, and the birefringence is their spread.", "Tensors have x along a and y in the plane of a and b, and a Born tensor is that of the atom at its site's listed position, with a row for each direction of the field.", "The listed frequencies are harmonic, at Γ and transverse, with each degenerate set given once. Stability away from Γ wasn't calculated.", "The static permittivity is for a cell that keeps its shape, so it leaves out any part from a piezoelectric strain.", "The remaining notes are on the crystal's structure and ground state.", "The gap in r²SCAN is typically 20 to 30% too narrow, by our tests."], "structure": {"cell": {"a": 6.046, "b": 7.736, "c": 5.535}, "sites": [["Ba", "4a", 0.0428, 0.1783, 0], ["Ga", "4a", 0.0909, 0.5874, 0.0031], ["O", "4a", 0.0372, 0.8357, 0.0093], ["N", "4a", 0.1438, 0.5227, 0.6744]], "relaxed_in": "r²SCAN", "starting_structure": "a calculated one from the Open Quantum Materials Database"}, "values": {"static_permittivity": 25.8, "electronic_permittivity": 4.68, "ionic_permittivity": 21.1, "refractive_index": 2.16, "principal_refractive_indices": [2.129, 2.164, 2.197], "birefringence": 0.067, "reflectance_below_the_gap": 0.135, "electronic_polarisability_Å3_per_formula_unit": 8.51, "static_permittivity_tensor": [[41.0, 0, 0], [0, 18.2, 0], [0, 0, 18.0]], "electronic_permittivity_tensor": [[4.53, 0, 0], [0, 4.83, 0], [0, 0, 4.68]], "born_charges_e": [{"site": "Ba", "mean": 2.77, "tensor": [[2.36, -0.18, 0.01], [-0.04, 3.29, 0.09], [-0.01, 0.06, 2.65]]}, {"site": "Ga", "mean": 2.5, "tensor": [[2.66, 0, 0], [0.02, 2.14, -0.13], [-0.04, -0.04, 2.7]]}, {"site": "O", "mean": -2.59, "tensor": [[-2.09, 0.26, -0.01], [0.09, -3.29, 0.04], [0.03, -0.09, -2.38]]}, {"site": "N", "mean": -2.68, "tensor": [[-2.93, -0.24, 0.02], [-0.15, -2.14, -0.02], [0.11, 0, -2.97]]}], "infrared_active_frequencies_cm-1": [52, 59, 60, 76, 78, 101, 108, 111, 122, 157, 159, 179, 185, 214, 218, 227, 239, 241, 245, 283, 307, 309, 342, 362, 454, 459, 505, 608, 611, 651, 662, 740, 743], "permittivity_that_each_adds": [1.56, 0.13, 9.0, 0.44, 0.18, 2.08, 0.05, 0.06, 0.04, 0.04, 2.33, 0.0, 0.16, 0.49, 0.61, 0.01, 0.0, 0.57, 0.05, 0.54, 0.38, 0.24, 0.0, 0.84, 0.43, 0.0, 0.0, 0.42, 0.35, 0.08, 0.0, 0.0, 0.01], "other_optical_frequencies_cm-1": [56, 79, 102, 155, 163, 217, 249, 281, 318, 458, 700, 738], "highest_polar_longitudinal_frequency_cm-1": 747}, "ground_state": {"method": "r²SCAN", "program": "dft", "energy_above_hull_meV_per_atom": 68, "magnetic_order": "none"}, "notes_on_the_results": {"notes": ["Of the 21.1 that the ions add to the mean permittivity, 9.00 comes from the vibration at 60 cm⁻¹ (kinetic energy 43% O, 31% Ba, 15% Ga and 11% N), 2.33 from that at 159 cm⁻¹ (44% Ba, 31% Ga, 15% N and 10% O) and 2.08 from that at 101 cm⁻¹ (44% Ba and 43% Ga). The lowest vibration that adds 0.1 or more is at 52 cm⁻¹ (67% Ba and 22% Ga), and adds 1.56. The polar vibrations' mean frequency, weighted by what each adds and taken over inverse squares, is 76 cm⁻¹.", "The lowest optical vibration's kinetic energy is 67% Ba and 22% Ga, and the highest one's 94% N."]}, "run_times": {"this_property": ["r²SCAN DFPT Γ-point phonons, permittivity and Born charges with their ground state (16 atoms, 72 k-points, further k-points of its own for the field's response): 2.2 min on 16 vCPUs (Intel Xeon)."]}}